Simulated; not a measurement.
{"step": "NO* → N* + O*", "face": "Ir(111)", "about": "Part of a network of reactions for the thermal atomic layer deposition of Ir on itself. The slab was cut from the crystal at rev-vdW-DF2's lattice (a = 3.859 Å), and is 11.1 Å thick, with its lowest 67% of atoms held. In rev-vdW-DF2's tests of this slab with Cl, CO and an adatom, a finer k-mesh than the energies' moved an energy of adsorption by up to 0.02 eV (1.0%), a wider cell (where the site was the same) by 0.05 eV (2.3%), and more held layers by 0.06 eV (2.9%), where the percentages are of those energies' mean size.", "method": "Plane-wave PAW DFT in our DFT code. rev-vdW-DF2 made the structures and vibrations, from starts that learned potentials proposed, and r²SCAN+rVV10, optB88-vdW and RPBE are single points on those structures. optB88-vdW is close kin to rev-vdW-DF2, so their agreement shows little, and RPBE has no dispersion, so it binds large fragments too weakly. A star marks what is adsorbed. Each fragment is alone in its cell on a clean face, where a film that grows is crowded and rough. Energies are electronic, with no zero-point energy unless they say so. The slab is Ir96, with its lowest 64 atoms held, in a cell of 1.03 nm² by 27.5 Å, with a dipole correction. Its k-mesh is 2×2 shifted for structures and 3×3 shifted for energies, which are extrapolated from a Gaussian smearing of 0.2 eV. Each energy had a search for lower electronic states. rev-vdW-DF2's also tested for a magnet, and the other methods have spin only where it found one. Wavenumbers are with the slab held still, so by the reduced mass the stretch of a bond to one of its atoms is too low, by up to about half where that atom is much the lighter. Reactants and products are each at their lowest found, and apart, from runs that aren't among those timed here. Atoms count as bonded within 1.22 times the sum of their covalent radii plus 0.1 Å, and hollows of different stacking aren't told apart.", "search": "The learned potential PET-MAD began 18 scans and 40 guesses with the bonds half made, and refined the lowest, which it also tried at 24 other places. Another learned potential climbed from 32 copies of the lowest tops. DFT tried 3 of the lowest paths, and a lower one may exist. Moves between sites and conformers are taken to be faster than the step. One calculator jumped between all these structures, which is the likely cause of any warning on its trajectory's energy.", "known_errors": ["Against 15 barriers of small molecules on Ru, Rh, Ir and NiAl, derived from measurements (three are those of functionals that match molecular beams, one of them RPBE), the mean absolute error was 0.41 eV (46% of the mean size) in rev-vdW-DF2, 0.50 (55%) in r²SCAN+rVV10, 0.35 (39%) in optB88-vdW and 0.16 (18%) in RPBE. On average rev-vdW-DF2 put the 7 from the gas 0.56 eV (77%) too low, the 5 splittings on the surface 0.29 eV (31%) too low and the 3 recombinations 0.28 eV (22%) too high. In rev-vdW-DF2, 29 differences between them of over 0.2 eV (0.87 on average) were 58% off, and 86% had the right sign. So rev-vdW-DF2 missed our pass mark (0.2 eV and 25%, with differences under 50% off and 85% right in sign). RPBE met it. Trends between faces are barely tested. No measured case had a halogen, a precursor or a large ligand, or was on Mo or a silicide.", "A random 162 steps were searched again on PET-MAD alone, about three times as hard and from another seed. In rev-vdW-DF2 its top was over 0.1 eV lower (about 14% of a typical barrier) in 24, and that much higher in 11. Only 10 of the lower ones were converged saddles that lead to the products, and those were at most 0.5 eV lower.", "As a test of the program alone, VASP made r²SCAN+rVV10 single points on the same structures for 1099 steps of smaller fragments without spin. Its barriers differed from our DFT code's by a mean 0.004 eV (0.6% of their mean size), and by at most 0.03."], "outcome": "The top is a saddle that was converged on DFT's forces, with a negative curvature along its mode. DFT relaxations from its two sides gave the structures before and after it. Those could stop at 0.05 eV/Å, so either may be a shelf and no true minimum.", "top_above_the_reactants_eV": {"rev-vdW-DF2": 1.24, "r²SCAN+rVV10": 1.3, "optB88-vdW": 1.18, "RPBE": 1.33, "range": "0.15 eV, 12% of their mean size (0.12 eV without RPBE)"}, "reaction_energy_eV": {"rev-vdW-DF2": -1.04, "r²SCAN+rVV10": -1.25, "optB88-vdW": -1.04, "RPBE": -0.79, "range": "0.46 eV, 45% of their mean size (0.21 eV without RPBE)", "signs": "agree"}, "rates": {"about": "By transition-state theory, at kT/h over the highest in free energy of the top and the two sides, with no tunnelling, diffusion or count of equivalent paths. Where two fragments meet, a constant is per site, and is to be multiplied by both coverages. The adsorbate's atoms vibrate harmonically on a rigid slab, with imaginary modes and those under 50 cm⁻¹ raised to that, which understates the entropy of what is loosely bound.", "°C": [200, 300, 400], "forward": {"rev-vdW-DF2_zero_point_change_to_the_top_eV": -0.06, "rev-vdW-DF2_prefactor_over_the_top_at_300_°C_per_s": "5.8e+12", "log10_rate_constant_per_s": {"rev-vdW-DF2": [0.1, 2.4, 4.0], "r²SCAN+rVV10": [-0.4, 1.9, 3.5], "optB88-vdW": [0.8, 2.9, 4.4], "RPBE": [-0.8, 1.6, 3.3], "range": [1.6, 1.3, 1.1], "range_without_RPBE": [1.2, 1.0, 0.9]}}, "backward": {"rev-vdW-DF2_zero_point_change_to_the_top_eV": -0.04, "rev-vdW-DF2_prefactor_over_the_top_at_300_°C_per_s": "1.9e+13", "log10_rate_constant_per_s": {"rev-vdW-DF2": [-10.6, -6.4, -3.4], "r²SCAN+rVV10": [-13.5, -8.8, -5.4], "optB88-vdW": [-10.0, -5.9, -3.0], "RPBE": [-8.9, -5.0, -2.2], "range": [4.6, 3.8, 3.2], "range_without_RPBE": [3.5, 2.9, 2.4]}}}, "in_rev-vdW-DF2": {"apart": {"NO*": "N to 3 Ir", "N*": "N to 3 Ir", "O*": "O to 3 Ir"}, "along_the_path": {"before": {"eV_against_the_top_on_the_structures_mesh": -0.74, "parting_N1–O2_Å": 1.29, "bonded": "N to 2 Ir; O to 1 Ir"}, "top": {"eV_against_the_top_on_the_structures_mesh": 0.0, "parting_N1–O2_Å": 1.87, "bonded": "N to 2 Ir; O to 1 Ir"}, "after": {"eV_against_the_top_on_the_structures_mesh": -1.11, "parting_N1–O2_Å": 3.25, "bonded": "N to 3 Ir; O to 1 Ir"}}, "at_the_top": {"bonds_to_the_slab_Å": {"N1–Ir(s)": [1.93, 1.93], "O2–Ir(s)": [1.84]}, "bader_charge_e": -1.01, "bader_charges_e": {"N1": -0.47, "O2": -0.53}, "work_function_eV": {"clean": 5.75, "with_it": 5.99}, "d_band_centre_of_the_bonded_atoms_when_clean_eV": -2.13, "largest_move_of_a_slab_atom_Å": 0.2, "wavenumbers_cm-1": "420i 159 219 407 534 626", "structure_Å": "N1 0.00 0.00 1.45; O2 -0.01 1.81 1.89; Ir(s) -1.39 -0.11 0.11; Ir(s) 1.39 -0.11 0.11; Ir(s) -0.01 2.42 0.16"}}, "run_times": ["a search for a fragment's poses with the learned potential PET-MAD (98 atoms): 179 s on 16 vCPUs (AMD EPYC).", "a search for a step's saddles with the learned potential PET-MAD (98 atoms): 347 s on 16 vCPUs (AMD EPYC).", "rev-vdW-DF2 search for a saddle and its ends in our DFT code, with the learned potential PET-MAD choosing the steps, 2 runs (98 atoms): 707 to 787 s each on 16 vCPUs (AMD EPYC).", "rev-vdW-DF2 relaxation of a slab in our DFT code (96 atoms): 58 s on 16 vCPUs (AMD EPYC).", "rev-vdW-DF2 single point on a slab in our DFT code, with a search for lower electronic states, 3 runs (96 to 98 atoms): 30 to 457 s each on 16 vCPUs (AMD EPYC).", "r²SCAN+rVV10 single point on a slab in our DFT code, with a search for lower electronic states, 2 runs (96 to 98 atoms): 206 to 208 s each on 16 vCPUs (AMD EPYC).", "optB88-vdW single point on a slab in our DFT code, with a search for lower electronic states, 2 runs (96 to 98 atoms): 52 to 73 s each on 16 vCPUs (AMD EPYC).", "RPBE single point on a slab in our DFT code, with a search for lower electronic states, 2 runs (96 to 98 atoms): 39 to 48 s each on 16 vCPUs (AMD EPYC).", "searches for saddles and their ends with a learned potential, and not DFT (98 atoms): 14 s on one shared H100.", "rev-vdW-DF2 force constants of an adsorbate by finite differences in our DFT code (98 atoms): 319 s on 16 vCPUs (AMD EPYC)."]}